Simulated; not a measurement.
{"material": "amorphous SiO₂/largely crystalline HfO₂ with an oxide layer of 50% Ba and 50% W", "family": "dipole layers between amorphous silica and largely crystalline hafnia", "design": {"dopant": "Ba", "codopant": "W", "share": 50}, "added_cations_1e14_per_cm2": {"Ba": 3.63, "W": 3.63}, "method": "Learned potentials made this structure. NEP89 quenched the two films, and PET-MAD relaxed them, and then, with every mass set to 25 u, melted the middle of the stack at 5000 K, held it at 3200 K for 4.5 ps, cooled it to 1400 K in 9 ps and then to 100 K, and relaxed it. r²SCAN at 500 eV (PAW, Γ point, dipole correction) then relaxed it for up to 12 steps, towards 0.12 eV/Å. Atoms tagged 0 stayed where the potentials put them, and those tagged 2 moved as one body. The undoped stacks' and crystalline oxides' values were calculated beforehand in the DFT code, with the same PAW files. A threshold shift is the vacuum step of a blank, which is the same stack with a layer of HfO₂, less this stack's.", "check_against_measurements": "This method missed its check: for six elements, differences between mean shifts were 0.32 V off, where 0.25 was allowed and predicting no change gives 0.44. That supports a large change's direction, and not its size. The other quantities are unchecked. No measured shift was compared for Ba. No measured shift was compared for W.", "limits": "There is no silicon channel, gate metal or fixed charge, and the layer was put at the interface by hand. The potentials have no explicit long-range electrostatics. PET-MAD's energies favour large dipoles more than r²SCAN's do, so it probably exaggerates differences between layers. The slab's free faces can set its gap. The melt's height is fixed by an assumed volume for each oxide, which the added thickness mostly repeats.", "note": "This is one small glass. Its step scatters from glass to glass by 0.6 to 1.2 V, depending on the layer, so only the mean of many is a prediction. A state's shares are as the DFT code divides it among the atoms, and another division would give other shares.", "zero_of_the_shifts": "The blank only adds HfO₂ to HfO₂, which should shift nothing, yet its vacuum step lies 0.26 ± 0.05 V from that of the stack with no layer, for an unknown cause. So the zero of these shifts is unsure by about that much, and those from the blank were mostly more negative than the measured ones.", "threshold_shift_of_all_cells_V": {"mean": -0.804, "standard_error": 0.086, "cells": 128, "mean_from_the_stack_with_no_layer": -0.54}, "r2SCAN": {"vacuum_step_hafnia_less_silica_eV": -1.389, "slab_gap_eV": 2.895, "highest_filled_state_shares": {"Si": 0.05, "O": 0.93, "Hf": 0.0, "W": 0.0, "Ba": 0.02}, "lowest_empty_state_shares": {"Si": 0.01, "O": 0.39, "Hf": 0.03, "W": 0.58, "Ba": 0.0}, "threshold_shift_V": -1.013, "largest_force_left_eV_per_angstrom": 0.093, "dopants": {"Ba": {"effective_coordination_number": 5.32, "oxygen_bond_angstrom": 2.687, "share_of_its_oxygens_on_Si": 0.63, "share_of_its_oxygens_on_Hf": 0.32}, "W": {"effective_coordination_number": 4.21, "oxygen_bond_angstrom": 1.812, "share_of_its_oxygens_on_Si": 0.12, "share_of_its_oxygens_on_Hf": 0.53}}, "Si_O_Si_bridges": 42, "oxygens_on_one_Si": 12, "O_O_bonds": 0}, "structure_from_the_learned_potentials": {"cell_angstrom": [10.5, 10.5, 30.0], "elements": "Si O O O O O Si Si Si O O Si O O O O Si O Si O O Si Si O O O Si O O Si O O Si Si O Si O Si O O Si Si Si O O O O O Si O O O O O O O O O Si O O O Si O Si O Si O O O Si O Hf Hf Hf O O O O O O O O O O O O Hf Hf Hf O O Hf Hf Hf O Hf Hf O Hf Hf O O O O O Hf O O O Hf Hf O Hf O O O Hf O Hf O O O O O O O O Hf O O O O O O Hf Hf Hf O Hf O O O O O O W O W O Ba Ba W O O W O O Ba O O O O O Ba O O O", "tags": "111000101110100101011000000101000111100011001001010100101011011010010101222211222112211111121122212121211122111121112212211112222212212122211122111111111111111111111111", "positions_angstrom": [[9.091, 6.721, 10.805], [8.993, 5.371, 9.786], [3.963, 0.431, 9.359], [1.648, 9.165, 5.5], [3.771, 7.743, 5.122], [7.476, 1.032, 5.763], [6.258, 3.214, 15.148], [8.667, 5.42, 8.176], [6.563, 7.162, 12.257], [1.893, 1.214, 11.304], [6.301, 3.769, 10.894], [5.131, 8.196, 5.909], [7.164, 10.242, 15.087], [7.151, 5.95, 8.056], [3.136, 3.356, 7.065], [5.0, 7.49, 11.888], [9.757, 3.975, 6.154], [9.425, 6.254, 12.345], [4.71, 3.02, 7.037], [4.226, 2.257, 11.108], [1.833, 4.177, 9.337], [0.182, 9.459, 6.116], [2.316, 7.725, 5.818], [6.136, 0.165, 7.785], [9.752, 8.157, 5.778], [8.655, 4.036, 7.342], [6.038, 0.501, 6.225], [7.53, 7.253, 10.976], [9.465, 2.635, 5.348], [9.61, 4.878, 13.19], [4.958, 1.707, 6.099], [1.26, 6.576, 5.399], [10.224, 6.617, 5.964], [3.336, 0.851, 10.85], [4.809, 2.606, 15.64], [5.519, 2.559, 10.143], [7.694, 2.454, 19.167], [5.891, 5.716, 7.067], [1.317, 1.88, 8.367], [0.708, 3.971, 6.871], [5.578, 0.077, 9.255], [6.855, 4.1, 12.404], [0.189, 0.71, 8.526], [9.818, 6.382, 7.535], [3.11, 8.44, 16.417], [0.458, 9.828, 7.692], [9.933, 0.17, 5.4], [6.397, 1.196, 10.137], [9.016, 1.282, 6.116], [6.149, 3.172, 13.517], [6.062, 6.858, 5.893], [10.23, 0.473, 10.01], [9.345, 1.273, 7.737], [4.539, 5.926, 7.959], [3.541, 7.692, 9.805], [2.402, 7.455, 7.428], [6.982, 8.214, 13.403], [9.585, 5.311, 5.225], [6.965, 8.653, 14.965], [0.511, 4.23, 12.807], [4.741, 8.423, 7.48], [3.653, 9.812, 11.559], [7.459, 0.758, 16.333], [5.104, 2.772, 8.582], [4.467, 8.589, 10.832], [5.697, 9.625, 5.402], [1.774, 3.389, 7.936], [10.144, 7.772, 10.356], [5.662, 4.224, 6.467], [6.496, 5.63, 12.786], [3.788, 7.325, 8.235], [5.742, 9.164, 10.018], [4.43, 4.487, 24.438], [7.93, 9.739, 24.456], [6.18, 1.822, 23.342], [7.93, 0.707, 23.064], [0.592, 9.87, 19.425], [6.494, 4.676, 15.724], [6.181, 8.445, 24.826], [4.431, 3.234, 22.853], [7.933, 8.489, 22.871], [7.856, 5.247, 19.568], [2.839, 9.761, 20.443], [6.178, 5.634, 24.871], [6.176, 0.388, 24.878], [9.788, 4.691, 20.971], [4.825, 8.984, 18.508], [9.6, 9.559, 18.169], [4.455, 8.459, 20.629], [5.921, 5.66, 19.546], [6.248, 7.234, 20.998], [4.43, 0.706, 23.056], [9.796, 5.95, 19.351], [0.835, 3.302, 20.736], [4.429, 9.741, 24.453], [0.929, 0.708, 23.057], [0.93, 4.488, 24.444], [7.995, 3.528, 20.793], [4.432, 8.486, 22.87], [6.509, 0.881, 19.461], [7.928, 4.487, 24.442], [6.354, 6.688, 17.653], [2.68, 0.391, 24.874], [8.751, 7.875, 18.898], [6.078, 9.732, 20.74], [0.726, 4.477, 18.936], [2.681, 7.077, 23.351], [9.676, 3.195, 24.817], [9.662, 2.178, 21.242], [2.667, 4.463, 20.607], [2.638, 5.329, 18.747], [1.128, 8.357, 20.714], [9.683, 8.447, 24.827], [7.841, 8.577, 20.702], [9.274, 5.401, 17.46], [2.595, 1.986, 21.232], [7.93, 5.962, 23.058], [9.679, 1.825, 23.346], [6.015, 4.437, 21.101], [9.681, 7.078, 23.352], [2.682, 5.636, 24.871], [6.143, 1.972, 21.208], [8.261, 10.249, 19.639], [9.714, 7.55, 21.174], [2.766, 7.404, 21.329], [2.681, 3.195, 24.809], [0.925, 3.235, 22.86], [9.681, 0.39, 24.878], [2.68, 1.824, 23.34], [7.929, 3.235, 22.856], [4.19, 6.847, 19.34], [9.68, 5.635, 24.872], [0.931, 5.96, 23.057], [1.177, 6.974, 19.25], [0.93, 8.486, 22.87], [7.982, 5.932, 16.17], [0.93, 9.742, 24.452], [6.18, 7.078, 23.35], [6.178, 3.193, 24.811], [4.355, 3.184, 20.73], [4.558, 4.281, 18.968], [2.516, 3.89, 17.15], [4.431, 5.96, 23.053], [2.68, 8.448, 24.824], [2.59, 0.268, 17.667], [6.369, 0.585, 17.477], [2.528, 0.754, 19.294], [8.454, 3.859, 12.468], [1.502, 7.871, 15.798], [1.258, 6.216, 16.242], [10.328, 3.036, 16.886], [0.625, 9.428, 11.836], [4.75, 7.639, 17.285], [7.464, 2.254, 15.666], [9.151, 5.076, 14.723], [3.128, 3.403, 15.535], [5.559, 8.188, 15.672], [1.89, 2.303, 15.025], [10.263, 2.898, 10.645], [8.139, 7.853, 15.716], [3.783, 6.139, 17.082], [4.26, 1.499, 19.368], [8.96, 0.538, 16.932], [3.228, 4.667, 14.335], [2.711, 4.874, 11.69], [1.172, 1.97, 19.118], [1.411, 8.035, 14.049], [0.211, 8.837, 16.621]]}, "structure_after_r2SCAN": {"cell_angstrom": [10.5, 10.5, 30.0], "elements": "Si O O O O O Si Si Si O O Si O O O O Si O Si O O Si Si O O O Si O O Si O O Si Si O Si O Si O O Si Si Si O O O O O Si O O O O O O O O O Si O O O Si O Si O Si O O O Si O Hf Hf Hf O O O O O O O O O O O O Hf Hf Hf O O Hf Hf Hf O Hf Hf O Hf Hf O O O O O Hf O O O Hf Hf O Hf O O O Hf O Hf O O O O O O O O Hf O O O O O O Hf Hf Hf O Hf O O O O O O W O W O Ba Ba W O O W O O Ba O O O O O Ba O O O", "tags": "111000101110100101011000000101000111100011001001010100101011011010010101222211222112211111121122212121211122111121112212211112222212212122211122111111111111111111111111", "positions_angstrom": [[9.086, 6.677, 10.77], [9.052, 5.323, 9.762], [3.991, 0.358, 9.375], [1.648, 9.165, 5.5], [3.771, 7.743, 5.122], [7.476, 1.032, 5.763], [6.582, 2.886, 15.094], [8.667, 5.42, 8.176], [6.558, 6.976, 12.217], [1.933, 1.1, 11.308], [6.34, 3.694, 10.877], [5.131, 8.196, 5.909], [7.589, 9.961, 14.941], [7.151, 5.95, 8.056], [3.136, 3.356, 7.065], [5.005, 7.367, 11.864], [9.757, 3.975, 6.154], [9.5, 6.256, 12.312], [4.71, 3.02, 7.037], [4.259, 2.188, 11.114], [1.868, 4.176, 9.332], [0.182, 9.459, 6.116], [2.316, 7.725, 5.818], [6.136, 0.165, 7.785], [9.752, 8.157, 5.778], [8.655, 4.036, 7.342], [6.038, 0.501, 6.225], [7.476, 7.019, 10.91], [9.465, 2.635, 5.348], [9.74, 4.843, 13.081], [4.958, 1.707, 6.099], [1.26, 6.576, 5.399], [10.224, 6.617, 5.964], [3.388, 0.767, 10.879], [5.159, 2.195, 15.551], [5.538, 2.5, 10.127], [8.051, 2.098, 19.005], [5.891, 5.716, 7.067], [1.317, 1.88, 8.367], [0.708, 3.971, 6.871], [5.604, 0.007, 9.256], [6.969, 3.98, 12.363], [0.189, 0.71, 8.526], [9.818, 6.382, 7.535], [3.396, 8.075, 16.244], [0.458, 9.828, 7.692], [9.933, 0.17, 5.4], [6.412, 1.136, 10.128], [9.016, 1.282, 6.116], [6.466, 2.918, 13.465], [6.062, 6.858, 5.893], [10.247, 0.458, 10.011], [9.345, 1.273, 7.737], [4.539, 5.926, 7.959], [3.551, 7.679, 9.808], [2.402, 7.455, 7.428], [7.075, 8.044, 13.295], [9.585, 5.311, 5.225], [7.244, 8.392, 14.859], [0.658, 4.236, 12.696], [4.741, 8.423, 7.48], [3.764, 9.761, 11.6], [7.858, 0.44, 16.217], [5.104, 2.772, 8.582], [4.516, 8.526, 10.841], [5.697, 9.625, 5.402], [1.774, 3.389, 7.936], [10.024, 7.821, 10.298], [5.662, 4.224, 6.467], [6.478, 5.463, 12.806], [3.788, 7.325, 8.235], [5.788, 9.085, 10.006], [4.795, 4.085, 24.274], [8.296, 9.338, 24.292], [6.545, 1.421, 23.177], [8.295, 0.306, 22.899], [0.976, 9.509, 19.282], [6.775, 4.33, 15.726], [6.547, 8.043, 24.661], [4.796, 2.832, 22.689], [8.299, 8.087, 22.706], [8.212, 4.896, 19.433], [3.192, 9.378, 20.32], [6.543, 5.232, 24.706], [6.542, -0.013, 24.713], [10.154, 4.308, 20.817], [5.039, 8.658, 18.382], [9.961, 9.25, 18.058], [4.8, 8.079, 20.49], [6.272, 5.284, 19.405], [6.601, 6.85, 20.85], [4.795, 0.305, 22.892], [10.161, 5.593, 19.212], [1.188, 2.907, 20.569], [4.795, 9.339, 24.288], [1.295, 0.306, 22.892], [1.295, 4.087, 24.279], [8.359, 3.16, 20.636], [4.798, 8.085, 22.705], [6.89, 0.502, 19.323], [8.294, 4.085, 24.277], [6.661, 6.391, 17.538], [3.045, -0.011, 24.71], [9.106, 7.546, 18.74], [6.436, 9.331, 20.547], [1.072, 4.112, 18.777], [3.047, 6.675, 23.186], [10.042, 2.793, 24.652], [10.027, 1.784, 21.069], [3.022, 4.07, 20.455], [2.987, 4.951, 18.606], [1.503, 7.975, 20.558], [10.048, 8.046, 24.662], [8.203, 8.194, 20.549], [9.618, 5.103, 17.324], [2.954, 1.586, 21.061], [8.296, 5.561, 22.894], [10.044, 1.424, 23.181], [6.364, 4.048, 20.942], [10.047, 6.676, 23.187], [3.047, 5.234, 24.707], [6.51, 1.58, 21.05], [8.648, 9.9, 19.555], [10.082, 7.15, 21.002], [3.125, 7.003, 21.163], [3.046, 2.794, 24.644], [1.291, 2.833, 22.695], [10.046, -0.012, 24.713], [3.045, 1.422, 23.175], [8.295, 2.833, 22.692], [4.553, 6.475, 19.182], [10.045, 5.234, 24.707], [1.297, 5.558, 22.893], [1.551, 6.606, 19.081], [1.296, 8.084, 22.705], [8.227, 5.651, 16.143], [1.295, 9.34, 24.288], [6.546, 6.676, 23.185], [6.544, 2.791, 24.646], [4.715, 2.791, 20.561], [4.909, 3.906, 18.811], [2.844, 3.535, 16.973], [4.797, 5.558, 22.888], [3.045, 8.046, 24.659], [2.962, -0.114, 17.516], [6.775, 0.156, 17.347], [2.887, 0.368, 19.142], [8.582, 3.864, 12.316], [1.784, 7.548, 15.601], [1.552, 5.87, 15.94], [10.657, 2.774, 16.668], [0.58, 9.386, 11.835], [5.02, 7.314, 17.17], [7.82, 1.95, 15.584], [9.321, 4.876, 14.623], [3.472, 2.971, 15.392], [5.862, 7.976, 15.626], [2.228, 1.868, 14.892], [10.389, 2.874, 10.612], [8.414, 7.525, 15.523], [4.07, 5.801, 16.943], [4.629, 1.104, 19.218], [9.366, 0.244, 16.808], [3.575, 4.222, 14.186], [2.892, 4.87, 11.665], [1.552, 1.6, 18.936], [1.679, 7.796, 13.856], [0.505, 8.47, 16.492]]}, "run_times": ["melt and quench of 2 cells with the learned potential PET-MAD, 64 runs (168 atoms): 2,217 to 6,016 s each on 4 vCPUs (AMD EPYC, Intel Xeon).", "r²SCAN relaxation, 128 runs (168 atoms): 144 to 1,282 s each on 16 vCPUs (AMD EPYC, Intel Xeon).", "HSE06 single point, 4 runs (168 atoms): 447 to 1,241 s each on 16 vCPUs (AMD EPYC, Intel Xeon)."]}